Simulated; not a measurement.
{"fragment": "AlH3(N(CH3)3)", "formula": "AlC3H12N", "covered_by": "hfac*, 2 in the cell, or 1.3 a nm²", "abbreviations": {"hfac": "hexafluoroacetylacetonate, C5HO2F6"}, "face": "Ru(0001)", "about": "Part of a network of reactions for the thermal atomic layer deposition of Ru on itself. The slab was cut from the crystal at rev-vdW-DF2's lattice (a = 2.711, c = 4.276 Å), and is 6.4 Å thick, with its lowest 50% of atoms held. In rev-vdW-DF2's tests of this slab with Cl, CO and an adatom, a finer k-mesh than the energies' moved an energy of adsorption by up to 0.01 eV (0.5%), a wider cell (where the site was the same) by 0.01 eV (0.6%), and more held layers by 0.07 eV (3.3%), where the percentages are of those energies' mean size.", "method": "Plane-wave PAW DFT in our DFT code. rev-vdW-DF2 made the structures and vibrations, from starts that learned potentials proposed, and r²SCAN+rVV10, optB88-vdW and RPBE are single points on those structures. optB88-vdW is close kin to rev-vdW-DF2, so their agreement shows little. RPBE has no dispersion, so it binds large fragments too weakly, to the slab and to each other. A star marks what is adsorbed. Energies are electronic, with no zero-point energy unless they say so. PET-MAD ran with D3 dispersion. The slab is Ru100, with its lowest 50 atoms held, in a cell of 1.59 nm² by 25 Å, with a dipole correction. Its k-mesh is 2×2 shifted for structures and 3×3 shifted for energies, which are extrapolated from a Gaussian smearing of 0.2 eV. Each energy had a search for lower electronic states. rev-vdW-DF2's also tested for a magnet, and the other methods have spin only where it found one. In a bond or a structure the slab's atoms are marked (s) and the layer's (l), and z is from the slab's highest atom under the layer alone. Atoms count as bonded within 1.22 times the sum of their covalent radii plus 0.1 Å, and hollows of different stacking aren't told apart. Wavenumbers are with the slab held still, so by the reduced mass the stretch of a bond to one of its atoms is too low, by up to about half where that atom is much the lighter. The layer is held still too, so the stretch of a heavy atom's bond to one of its light atoms can be several times too low. The layer's copies are spectators, and whatever the equation names is added to them. Every structure has that same count, which stay whole on the slab but are arranged anew, and its energy is taken against the layer alone, as its own search arranged it, which needn't be the lowest way. What is added can squeeze the spectators into the rest of a small cell, which can cost more than on a wide face at this coverage. Only a metal atom that is added, bare or in a complex, may bond to spectators, and not if one of its ligands is their like. Any other bond to one counts as another species, and so as another step. Whether such a layer would form, or last at a process's temperature, isn't tested here.", "the_layer_alone_in_rev-vdW-DF2": {"copies_by_their_bonds": {"C to 1 Ru (×2); C to 2 Ru; O to 2 Ru (×2)": 2}}, "known_errors": ["Against 9 binding energies of H, O and small molecules on Ru, Rh and Ir, derived from measurements, the mean absolute error was 0.33 eV (29% of the mean size) in rev-vdW-DF2, 0.49 (43%) in r²SCAN+rVV10, 0.33 (29%) in optB88-vdW and 0.29 (25%) in RPBE. In rev-vdW-DF2, all of them were too strong. RPBE's error is mostly that of NH₃ and two alkanes, which it binds too weakly or not at all. In rev-vdW-DF2, 7 differences between them of over 0.2 eV (0.61 on average) were 25% off, and 100% had the right sign. So rev-vdW-DF2 missed our pass mark (0.2 eV and 25%, with differences under 50% off and 85% right in sign). Trends between faces are barely tested. No measured case had a halogen, a precursor or a large ligand, or was on Mo or a compound.", "In all 26 whole reactions that were checked against tabulated enthalpies (of metal halides, carbonyls and RuO₄), all four methods put the way from the gaseous precursor to the film too far uphill, by a mean 1.6 to 1.9 eV a molecule (47% to 57% of the mean size). Their spread doesn't show this error, and how it's shared among the steps is unknown.", "That check is of clean faces. Among spectators only two values were checked, water's binding among O on Ru and CO's barrier to burning among O on Rh (with 0.44 of a layer, against the measured 0.5), and the mean absolute error was 0.18 eV (20% of the mean size) in rev-vdW-DF2, 0.33 (37%) in r²SCAN+rVV10, 0.18 (21%) in optB88-vdW and 0.27 (30%) in RPBE. These are too few for a pass.", "A lower arrangement may exist. A fragment that is no step's reactant has seldom had such a start.", "Of 161 random states and tops on covered faces, a search twice as long from another seed found one lower by over 0.1 eV for 29 (18%), by 1.12 eV at most, and only a higher one for 25. It found one for 1 of the 2 that had none.", "In 14 random cases with no spin in the narrower cells, VASP's r²SCAN+rVV10 gave the saddles' heights over their two ends within 0.008 eV of this program's on average (1.0% of their mean size), and 0.04 eV at worst."], "search": "The learned potential PET-MAD relaxed 56 starts, and then 32 changes to the lowest. The starts brought the free molecule down onto the layer or into a hole in it, or took its poses from the clean face, so a lower form may lie behind a barrier. Some were set aside, as it broke up (8 starts). Another learned potential relaxed the lowest again. DFT relaxed 5 of the proposed structures. The given state is from one that was taken from the path of a step.", "reaction": "AlH3(N(CH3)3)(g) → AlH3(N(CH3)3)*", "its_energy_eV": {"covered": {"rev-vdW-DF2": -4.61, "r²SCAN+rVV10": -5.1, "optB88-vdW": -4.53, "RPBE": -3.42, "range": "1.68 eV, 38% of their mean size (0.57 eV without RPBE)", "signs": "agree"}}, "entrance": "PET-MAD pressed the molecule through the layer onto the slab and lifted it off in several ways, and DFT relaxed only the highest point of the lowest one or two, with the height of its centre held and springs that keep its bonds from stretching far, which can raise it. A point whose layer then moved by over 0.8 Å is passed over, so the easiest way in may be lower. It lay 5.6 Å from the slab, and at -0.16 eV against the free molecule in rev-vdW-DF2. So no clear barrier over the gas was seen, but the potential may hide one further in.", "in_rev-vdW-DF2": {"bonded": "Al to 3 Ru; H to 1 Ru (×3)", "bonds_to_the_slab_Å": {"Al1–Ru(s)": [2.44, 2.47, 2.48], "H15–Ru(s)": [1.7], "H16–Ru(s)": [1.72], "H17–Ru(s)": [1.71]}, "own_bonds_Å": {"Al1–N6": 1.98, "C2–N6": 1.5, "N6–C7": 1.49, "N6–C11": 1.49, "Al1–H15": 1.89, "Al1–H16": 1.84, "Al1–H17": 1.85}, "bader_charge_e": 0.93, "bader_charges_e": {"Al1": 2.18, "C2": 0.26, "N6": -1.17, "C7": 0.27, "C11": 0.27}, "work_function_eV": {"the_layer_alone": 5.59, "with_it": 4.46}, "wavenumbers_cm-1": "46 57 66 155 158 165 227 263 272 283 284 362 391 402 407 410 462 564 791 808 898 950 964 969 1034 1083 1085 1218 1219 1229 1395 1397 1428 1431 1433 1437 1456 1457 1462 1596 1645 1693 2943 2945 2947 3023 3024 3027 3042 3045 3047", "to_the_nearest_spectators_Å": ["H14–F(l) 2.77", "Al1–O(l) 3.78"], "structure_Å": "Al1 0.00 0.00 1.77; C2 -1.24 0.78 4.18; H3 -1.28 1.80 3.77; H4 -2.11 0.21 3.82; H5 -1.26 0.83 5.28; N6 0.02 0.11 3.74; C7 1.21 0.91 4.17; H8 2.13 0.42 3.83; H9 1.15 1.92 3.73; H10 1.22 0.99 5.27; C11 0.10 -1.26 4.31; H12 0.10 -1.20 5.41; H13 1.02 -1.75 3.97; H14 -0.77 -1.85 3.98; H15 -0.06 1.88 1.61; H16 -1.52 -1.03 1.63; H17 1.55 -1.01 1.64; Ru(s) -1.40 -0.88 -0.08; Ru(s) 1.41 -0.87 -0.06; Ru(s) -0.02 1.61 -0.07; F(l) -0.53 -4.50 3.20; O(l) -3.75 0.44 1.64"}, "notes": ["So that value says nothing of the layer's effect, and isn't given."], "doubts": ["Some of these results are doubtful; see the notes after them."], "notes_on_the_results": {"doubts": ["On PET-MAD 8 of 56 starts of AlH3(N(CH3)3)* broke up, so it may split where it reaches the slab, as most of those starts put it in a ready hole in the layer. Its state is only the lowest that stayed whole."]}, "run_times": ["a search for a fragment's layers with the learned potential PET-MAD (212 atoms): 6,185 s on 16 vCPUs (AMD EPYC).", "anneals by molecular dynamics, and relaxations with a learned potential, and not DFT (128 atoms): 89 s on one shared H100.", "relaxations with a learned potential, and not DFT, 2 runs (128 to 145 atoms): 2 to 4 s each on one shared H100.", "rev-vdW-DF2 relaxation of a slab in our DFT code, 9 runs (128 to 145 atoms): 179 to 1,048 s each on 16 vCPUs (AMD EPYC, Intel Xeon).", "a run of our DFT code that needed more memory, 3 runs (128 to 145 atoms): 305 to 1,778 s each on 16 vCPUs (AMD EPYC, Intel Xeon).", "rev-vdW-DF2 single point on a slab in our DFT code, with a search for lower electronic states, 3 runs (128 to 145 atoms): 447 to 798 s each on 32 vCPUs (AMD EPYC, Intel Xeon).", "a search for a fragment's poses with the learned potential PET-MAD (117 atoms): 1,954 s on 16 vCPUs (Intel Xeon).", "a search for a fragment's poses among spectators with the learned potential PET-MAD (145 atoms): 2,451 s on 16 vCPUs (Intel Xeon).", "rev-vdW-DF2 single point on a slab in our DFT code, with a search for lower electronic states, 4 runs (128 to 145 atoms): 69 to 1,111 s each on 16 vCPUs (AMD EPYC).", "r²SCAN+rVV10 single point on a slab in our DFT code, with a search for lower electronic states, 4 runs (128 to 145 atoms): 405 to 1,071 s each on 16 vCPUs (AMD EPYC, Intel Xeon).", "optB88-vdW single point on a slab in our DFT code, with a search for lower electronic states, 4 runs (128 to 145 atoms): 139 to 297 s each on 16 vCPUs (AMD EPYC, Intel Xeon).", "RPBE single point on a slab in our DFT code, with a search for lower electronic states, 4 runs (128 to 145 atoms): 119 to 274 s each on 16 vCPUs (AMD EPYC, Intel Xeon).", "rev-vdW-DF2 force constants of an adsorbate by finite differences in our DFT code, 3 runs (145 atoms): 1,377 to 1,819 s each on 16 vCPUs (AMD EPYC, Intel Xeon).", "rev-vdW-DF2 relaxation with a molecule's height held in our DFT code, with the learned potential PET-MAD choosing the steps, 2 runs (145 atoms): 223 to 490 s each on 16 vCPUs (AMD EPYC)."]}